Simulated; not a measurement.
{"formula": "Co2HfTe3", "space_group": "P2_1/m", "property": "altermagnetism and spin splitting", "method": {"name": "r²SCAN+rVV10", "program": "dft", "known_error": "Its classing of a given order agreed with a second analysis for all 137 antiferromagnets in our tests, so it is as sure as the calculated order and structure."}, "notes": ["These values belong to the calculated collinear order, which may well not be the real one, and another order would have others.", "The values leave out spin–orbit coupling.", "The remaining notes are on the crystal's structure and ground state.", "r²SCAN+rVV10 can give a metal moments that are too large, or that the real one lacks, and can choose the wrong order.", "r²SCAN puts the magnetic metals Cr, Fe and Co too low in energy beside many of their compounds, so this crystal's energy above the hull may be too high."], "caution": "The crystal's structure or ground state is in some doubt; see the notes after the results.", "structure": {"cell": {"a": 7.522, "b": 3.935, "c": 10.288, "beta": 105.7}, "sites": [["Co", "2e", 0.0367, 0.25, 0.4246], ["Co", "2e", 0.6017, 0.25, 0.088], ["Hf", "2e", 0.1913, 0.25, 0.6953], ["Te", "2e", 0.5707, 0.25, 0.8321], ["Te", "2e", 0.7415, 0.25, 0.5071], ["Te", "2e", 0.9611, 0.25, 0.1644]], "relaxed_in": "r²SCAN+rVV10", "starting_structure": "a calculated one from the Alexandria database"}, "values": {"is_altermagnet": false, "largest_spin_moment_within_a_sphere_μB": 1.85}, "ground_state": {"method": "r²SCAN+rVV10", "program": "dft", "energy_above_hull_meV_per_atom": 110, "magnetic_order": "antiferromagnetic", "kind_of_order_is_decided_in_this_method": false}, "notes_on_the_results": {"notes": ["In the calculated order, spins are parallel out to 2.65 Å, and opposed in all of the Co2–Co2 pairs at 2.83 Å and in none of the Co1–Co1 pairs at 3.94 Å. An element's sites are numbered as they come in the structure. The real crystal's pattern can be another.", "It isn't an altermagnet, since a translation takes one spin's atoms to the other's, which makes the two spins' bands the same at every k-point. None of the orders that were searched is one.", "The remaining notes are on the crystal's structure and ground state.", "The magnetic order is undecided, since the lowest states are too close to rank with confidence.", "Against the structure on which the magnetic orders were first compared, the lowest one's relaxation strains the crystal by up to 1.6% and shifts atoms by up to 0.14 Å."]}}